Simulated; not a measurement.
{"material": "amorphous Hf₅₆Ta₃₄Ba₁₀ oxide", "nominal_atomic_percent": {"Ba": 3.26, "Hf": 18.24, "O": 67.43, "Ta": 11.07}, "how_its_cells_were_made": "The learned potential PET-MAD-S 1.6 cooled 6 melts of about 100 atoms (starting temperature 4400 to 4500 K) at 97 to 99 K/ps, with its pressure corrected to DFT's, to 45% of their starting temperature, and then to 300 K in a few ps. VASP, in r²SCAN+rVV10 without spin, then relaxed each glass's atoms and volume at 0 K. Springs kept the hot anions from pairing. So fast a quench leaves more disorder than a real glass has, and the composition may really crystallise or unmix.", "cell": "Number 6 of 6. One cell's values scatter about the glass's.", "atoms_in_the_cell": {"Ba": 4, "Hf": 18, "O": 65, "Ta": 10}, "structure": {"method": "A learned potential's quench, last relaxed in r²SCAN+rVV10 by our DFT code.", "cubic_cell_side_angstrom": 10.892, "positions_angstrom": {"Ba": [[10.19, 5.39, 2.68], [6.93, 10.82, 6.1], [3.42, 7.72, 1.35], [7.38, 4.49, 4.74]], "Hf": [[5.34, 9.54, 9.68], [6.72, 2.56, 0.11], [2.15, 4.49, 0.19], [10.77, 1.91, 0.14], [1.37, 2.4, 2.87], [0.77, 9.89, 9.34], [10.16, 7.37, 6.51], [8.56, 10.65, 10.64], [8.55, 8.69, 2.51], [3.47, 1.07, 10.77], [5.59, 7.34, 7.28], [3.37, 10.77, 7.45], [6.06, 10.56, 2.06], [1.11, 2.15, 8.14], [2.41, 7.75, 5.04], [0.6, 10.14, 2.16], [10.74, 7.57, 0.1], [4.07, 2.74, 5.61]], "O": [[0.78, 7.63, 9.19], [8.82, 3.06, 3.23], [9.23, 1.01, 5.14], [0.51, 3.49, 1.24], [3.81, 7.98, 9.49], [1.7, 6.17, 4.1], [9.12, 6.33, 10.13], [3.68, 7.16, 6.75], [6.55, 0.41, 0.13], [2.04, 2.69, 10.08], [8.71, 1.84, 0.06], [9.32, 9.43, 6.4], [0.72, 0.45, 6.79], [4.39, 10.77, 3.01], [5.55, 2.71, 9.36], [6.28, 7.58, 9.38], [8.23, 10.65, 1.8], [4.23, 7.96, 4.06], [7.37, 9.81, 9.15], [2.89, 4.36, 5.86], [2.16, 9.25, 3.2], [5.38, 5.91, 2.83], [8.17, 7.34, 7.55], [2.9, 9.69, 5.7], [10.63, 0.95, 9.13], [10.5, 10.69, 0.34], [6.1, 8.54, 1.78], [4.75, 2.28, 0.94], [4.97, 3.58, 3.95], [5.93, 2.9, 6.54], [5.5, 5.41, 7.92], [3.99, 5.19, 0.66], [2.2, 0.41, 9.22], [10.51, 8.16, 2.06], [2.82, 3.61, 2.09], [10.05, 5.92, 5.26], [8.52, 8.52, 0.42], [6.99, 9.34, 3.87], [0.5, 8.65, 5.33], [1.07, 0.4, 3.98], [4.61, 0.36, 9.02], [4.41, 0.65, 5.68], [2.91, 1.92, 4.15], [10.25, 5.87, 7.89], [6.6, 3.85, 1.58], [7.95, 6.92, 3.19], [1.32, 6.67, 6.66], [1.91, 0.88, 1.29], [2.43, 5.49, 9.24], [4.29, 10.17, 0.46], [2.93, 1.95, 7.25], [9.83, 10.04, 3.56], [0.5, 3.6, 6.92], [6.89, 1.11, 3.38], [8.21, 4.08, 7.4], [9.74, 9.11, 9.29], [7.58, 4.11, 9.79], [0.98, 6.09, 0.68], [5.16, 9.32, 7.53], [2.09, 9.19, 7.94], [1.31, 9.05, 0.3], [0.6, 3.68, 4.17], [10.5, 1.32, 2.22], [10.55, 3.49, 9.53], [6.35, 7.03, 5.48]], "Ta": [[1.12, 4.85, 5.6], [10.59, 10.44, 5.48], [6.01, 7.54, 3.62], [3.05, 10.85, 4.23], [9.31, 4.7, 8.9], [2.49, 7.15, 8.41], [8.79, 1.25, 3.29], [8.12, 7.91, 9.32], [6.39, 3.84, 8.14], [4.78, 4.13, 2.12]]}}, "density": {"method": "The volume that VASP's r²SCAN+rVV10 gave after the learned potential's quench.", "known_error": "It was 4% from the measured density (root mean square) in 45 oxide glasses and dense films.", "g_per_cm3": 8.5}, "thermal_conductivity": {"method": "Calculated by the harmonic theory of Allen and Feldman, in r²SCAN+rVV10 without spin, by our plane-wave PAW DFT code. That relaxed the cell's atoms again at its volume, to 0.003 eV/Å, and found its force constants by perturbation theory, at 500 eV and Γ. They were interpolated to 4×4×4 wavevectors, with the long-ranged forces of the Born charges. A mode's diffusivity sums its couplings to the others by the heat flux, and we gave that sum's delta function a Gaussian's standard deviation of 1.1 meV, which is four spacings of the lower half of the modes. The modes have Bose–Einstein statistics, and the structure is frozen at every temperature. Anharmonicity, the long free paths of sound waves, any electrons' heat and a film's interfaces are left out.", "known_error": "It usually reads low, and it failed its check on films. For about 55 bulk oxide glasses at room temperature, it gave a median 0.8 of the measured value, and 0.65 to 1.1 for eight in ten. About a quarter of those were measured as diffusivities, which we multiplied by our own heat capacities. For 19 oxide and nitride films the median was 0.8 too, but that range was 0.5 to 1.6, and it predicted the changes between one laboratory's films no better than assuming none. In–Zn and In–Ga–Zn oxides read 0.45 to 0.75, and no oxide of Hf or Zr could be checked. Other temperatures are nearly unchecked, and the cold values can be much lower still, as Si₃N₄'s was at 100 K.", "at_300_k_w_per_m_k": 0.719, "along_x_y_and_z_at_300_k_w_per_m_k": [0.713, 0.731, 0.711], "by_temperature_w_per_m_k": {"100 K": 0.368, "150 K": 0.498, "200 K": 0.595, "250 K": 0.667, "300 K": 0.719, "400 K": 0.784, "500 K": 0.822, "600 K": 0.844}}, "dielectric_response": {"method": "Perturbation theory in r²SCAN+rVV10 by our DFT code, on a shifted 2×2×2 mesh, with the ions' part from the harmonic modes at Γ. One soft mode can dominate that part in a cell.", "known_error": "These weren't themselves checked against measurements. In 356 oxide cells both constants were a median 2% above those of a method in VASP, whose static constant erred by about 25% against measured oxides. That one was 1.6 to 1.8 times too high for five of nine films with much La or Zr, and only 0.4 to 0.6 of the four highest measured constants, those of Nb₂O₅, SrTa₂O₆, LaLuO₃ and a bismuth borate.", "electronic_dielectric_constant": 4.24, "static_dielectric_constant": 18.9, "mean_born_charges_e": {"Ba": 2.89, "Hf": 4.98, "O": -2.43, "Ta": 5.7}}, "run_times": ["r²SCAN+rVV10 relaxation, perturbation theory with a field and Allen–Feldman sums in our DFT code (97 atoms): 638 s on 16 vCPUs (AMD EPYC)."]}